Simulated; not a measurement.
{"formula": "LaAu3F12", "space_group": "R-3c", "property": "surface energy and band edges", "of": {"face": "(0 1 -1 2)", "termination": "F, with F (out of AuF) at 0.14 Å, Au (out of AuF) at 1.24 Å and F at 2.36 Å beneath it as cut"}, "method": {"name": "r²SCAN on a slab", "program": "dft"}, "notes": ["The cut isn't flat, but goes round some atoms.", "The cut breaks 4.6 La–F (2.46 Å) bonds per nm², for the two new faces together.", "The slab is bare and stoichiometric. A learned potential (PET-OMat) chose its cut and starting positions, from which r²SCAN relaxed it, with its middle held.", "The values leave out spin–orbit coupling.", "The remaining notes are on the crystal's structure and ground state.", "In our tests on compounds of Rh, Ir, Pd, Pt or Au with oxygen or a halogen, the gap in r²SCAN was typically 30 to 50% narrower than HSE06's, which may itself be too wide.", "With spin–orbit coupling a gap in r²SCAN is usually too narrow, so it needn't be nearer the real one than the gap without."], "caution": "Some of these results are doubtful; see the notes after them.", "values": {"surface_energy_J_per_m2": null, "ionisation_energy_eV": null, "electron_affinity_eV": null}, "structure": {"cell": {"a": 10.627, "c": 16.326}, "sites": [["La", "6a", 0, 0, 0.25], ["Au", "18e", 0.412, 0, 0.25], ["F", "18e", 0.2284, 0, 0.25], ["F", "18e", 0.5913, 0, 0.25], ["F", "36f", 0.0143, 0.1628, 0.8612]], "relaxed_in": "r²SCAN", "starting_structure": "a measured one from the Crystallography Open Database", "slab": {"atoms": 96, "thickness_A": 18.3, "surface_cell": {"a": 8.2, "b": 10.63, "gamma": 90.0}}}, "ground_state": {"method": "r²SCAN", "program": "dft", "energy_above_hull_meV_per_atom": 0, "magnetic_order": "none"}, "notes_on_the_results": {"notes": ["More than 3.5 Å below the face, neighbouring atoms move 0.5 Å against each other as the slab relaxes, so it may no longer be a piece of this crystal. So its figures are unreliable, and none is given as a value.", "The remaining notes are on the crystal's structure and ground state.", "The ground state's band edges weren't searched for again with spin–orbit coupling, so its gap with that may be too wide."], "on_the_method": {"known_error": "None applies, since it gives no value."}}, "run_times": {"this_property": ["The learned potential PET-OMat, first guess at the structure, which DFT may not use (32 atoms): 8 s on 4 vCPUs (AMD EPYC).", "The learned potential PET-OMat, screening and relaxations of candidate slabs, 4 runs: from 3.8 min (at most 128 atoms, 1 face) to 21 min (at most 128 atoms, 12 faces) on 16 vCPUs, summing to 39 min.", "r²SCAN relaxation in a fixed cell, 6 runs (4 k-points, cell with vacuum): from 37 s (64 atoms, 7 steps) to 2.8 min (160 atoms, 8 steps) on 16 vCPUs (AMD EPYC), summing to 7.4 min.", "r²SCAN single point, 9 runs: from 15 s (64 atoms, 4 k-points, cell with vacuum) to 82 s (160 atoms, 4 k-points, cell with vacuum) on 16 vCPUs (AMD EPYC), summing to 5.1 min.", "r²SCAN single point, 2 runs (32 atoms): 18 s (3×3×3 k-mesh) and 25 s (24 k-points) on 4 vCPUs (AMD EPYC).", "r²SCAN single point with band energies, 3 runs (cell with vacuum): from 61 s (96 atoms, 9 k-points, bands at 20 k-points) to 3.5 min (160 atoms, 4 k-points, bands at 12 k-points) on 16 vCPUs (AMD EPYC), summing to 5.8 min.", "r²SCAN single point with band energies (32 atoms, 3×3×3 k-mesh, bands at 1 k-point): 17 s on 4 vCPUs (AMD EPYC).", "HSE06 single point with band energies (32 atoms, 3×3×3 k-mesh, bands at 2 k-points): 2.8 min on 16 vCPUs (AMD EPYC).", "HSE06 single point, 2 runs (cell with vacuum): 61 s (64 atoms, 4 k-points) and 2.0 min (96 atoms, 2 k-points) on 16 vCPUs (AMD EPYC).", "Together these used 17 vCPU-hours.", "These runs were for 3 cuts of its faces together."]}}